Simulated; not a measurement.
{"material": "amorphous SiO₂/largely crystalline HfO₂ with an oxide layer of 75% Ti and 25% Mo", "family": "dipole layers between amorphous silica and largely crystalline hafnia", "design": {"dopant": "Ti", "codopant": "Mo", "share": 25}, "added_cations_1e14_per_cm2": {"Mo": 1.81, "Ti": 5.44}, "method": "Learned potentials made this structure. NEP89 quenched the two films, and PET-MAD relaxed them, and then, with every mass set to 25 u, melted the middle of the stack at 5000 K, held it at 3200 K for 4.5 ps, cooled it to 1400 K in 9 ps and then to 100 K, and relaxed it. r²SCAN at 500 eV (PAW, Γ point, dipole correction) then relaxed it for up to 12 steps, towards 0.12 eV/Å. Atoms tagged 0 stayed where the potentials put them, and those tagged 2 moved as one body. The undoped stacks' and crystalline oxides' values were calculated beforehand in the DFT code, with the same PAW files. A threshold shift is the vacuum step of a blank, which is the same stack with a layer of HfO₂, less this stack's.", "check_against_measurements": "This method missed its check: for six elements, differences between mean shifts were 0.32 V off, where 0.25 was allowed and predicting no change gives 0.44. That supports a large change's direction, and not its size. The other quantities are unchecked. No measured shift was compared for Mo. Measured with Ti alone, in other stacks: about +0.25 V for 1 nm of its oxide (Maeng et al., Applied Physics Letters 96, 082905, 2010).", "limits": "There is no silicon channel, gate metal or fixed charge, and the layer was put at the interface by hand. The potentials have no explicit long-range electrostatics. PET-MAD's energies favour large dipoles more than r²SCAN's do, so it probably exaggerates differences between layers. The slab's free faces can set its gap. The melt's height is fixed by an assumed volume for each oxide, which the added thickness mostly repeats.", "note": "This is one small glass. Its step scatters from glass to glass by 0.6 to 1.2 V, depending on the layer, so only the mean of many is a prediction. A state's shares are as the DFT code divides it among the atoms, and another division would give other shares.", "zero_of_the_shifts": "The blank only adds HfO₂ to HfO₂, which should shift nothing, yet its vacuum step lies 0.26 ± 0.05 V from that of the stack with no layer, for an unknown cause. So the zero of these shifts is unsure by about that much, and those from the blank were mostly more negative than the measured ones. This layer's mean shift is negative from the blank and positive from the stack with no layer, so the calculation doesn't show which way it moves a threshold.", "threshold_shift_of_all_cells_V": {"mean": -0.128, "standard_error": 0.061, "cells": 125, "mean_from_the_stack_with_no_layer": 0.131}, "r2SCAN": {"vacuum_step_hafnia_less_silica_eV": -0.285, "slab_gap_eV": 2.799, "highest_filled_state_shares": {"Si": 0.0, "O": 0.95, "Hf": 0.05, "Ti": 0.0, "Mo": 0.0}, "lowest_empty_state_shares": {"Si": 0.01, "O": 0.34, "Hf": 0.0, "Ti": 0.13, "Mo": 0.51}, "threshold_shift_V": -1.797, "largest_force_left_eV_per_angstrom": 0.113, "dopants": {"Mo": {"effective_coordination_number": 3.95, "oxygen_bond_angstrom": 1.783, "share_of_its_oxygens_on_Si": 0.33, "share_of_its_oxygens_on_Hf": 0.11}, "Ti": {"effective_coordination_number": 4.08, "oxygen_bond_angstrom": 1.852, "share_of_its_oxygens_on_Si": 0.35, "share_of_its_oxygens_on_Hf": 0.39}}, "Si_O_Si_bridges": 42, "oxygens_on_one_Si": 11, "O_O_bonds": 0}, "structure_from_the_learned_potentials": {"cell_angstrom": [10.5, 10.5, 29.0], "elements": "Si Si Si O O Si O Si O O O O O Si O Si O Si O O O Si O O Si O O O O O Si Si Si O Si Si O Si O O O O Si O Si O O O O O Si Si O O O Si Si O O O Si O O Si O O O O O O O O Hf O O O Hf O O O O O O O O O O O Hf Hf O O O O Hf O Hf Hf Hf Hf Hf O O O O Hf O Hf O Hf Hf O O O O Hf O O Hf O Hf Hf Hf O O Hf Hf O Hf Hf O O O O Hf O O O O O O O O O Ti O O Ti O Ti O O O O Ti O O O Mo O Mo O O O O O O Ti Ti O", "tags": "10000010011110101010001000001111110011000001101000111111111011110110100012221221221222211111122111212121121212221121112221122111221221211122122111111111111111111111111111", "positions_angstrom": [[3.984, 7.842, 11.157], [4.351, 6.326, 8.601], [2.448, 8.462, 7.752], [2.838, 4.144, 5.912], [7.627, 9.33, 5.054], [5.653, 1.527, 7.501], [5.21, 0.708, 8.808], [7.677, 0.293, 5.748], [6.146, 0.677, 6.182], [1.113, 5.508, 12.072], [10.308, 7.129, 10.5], [4.21, 6.481, 10.27], [4.587, 8.186, 12.635], [7.079, 5.138, 5.854], [7.359, 7.618, 12.493], [1.261, 4.443, 6.162], [1.601, 3.391, 10.196], [0.442, 7.311, 6.102], [4.545, 9.041, 10.242], [1.574, 8.473, 6.368], [0.241, 3.421, 5.36], [9.214, 2.897, 5.677], [9.834, 3.931, 16.51], [8.537, 1.519, 5.018], [8.112, 7.9, 5.684], [5.745, 7.101, 8.442], [7.882, 7.853, 7.305], [10.353, 6.924, 7.553], [9.835, 4.688, 9.825], [3.031, 0.693, 10.312], [10.377, 7.927, 8.926], [9.229, 10.372, 10.425], [9.087, 5.833, 10.676], [1.751, 5.894, 9.61], [7.291, 6.694, 8.294], [4.309, 4.074, 6.59], [6.598, 9.794, 13.574], [7.873, 9.119, 12.828], [3.362, 9.729, 8.1], [4.557, 2.524, 6.903], [8.149, 4.062, 5.293], [8.451, 0.153, 7.166], [8.473, 1.536, 8.035], [9.454, 9.178, 9.305], [4.036, 10.324, 9.414], [7.405, 5.312, 7.446], [1.378, 8.485, 8.969], [3.285, 7.091, 7.666], [7.002, 2.208, 8.104], [9.685, 7.836, 5.25], [5.043, 9.625, 13.249], [1.4, 6.634, 11.004], [8.015, 6.578, 9.714], [2.36, 7.836, 11.425], [3.335, 2.694, 12.035], [0.515, 1.017, 12.735], [4.681, 0.959, 15.44], [8.947, 1.188, 9.535], [2.072, 0.53, 12.804], [4.376, 4.826, 8.025], [3.275, 1.102, 11.867], [8.645, 5.463, 12.13], [8.233, 5.581, 15.003], [0.887, 4.518, 9.336], [0.984, 4.418, 7.781], [4.65, 0.371, 12.295], [4.29, 10.04, 14.671], [9.368, 2.627, 7.275], [9.159, 9.095, 13.769], [7.318, 6.586, 5.12], [1.026, 5.926, 5.524], [5.529, 4.662, 5.665], [1.314, 9.721, 19.909], [3.808, 6.285, 22.16], [6.295, 1.039, 23.919], [3.808, 9.785, 22.162], [6.594, 2.774, 19.807], [6.337, 6.286, 21.962], [1.09, 6.281, 21.983], [5.212, 4.568, 20.216], [6.294, 4.537, 23.916], [3.496, 1.031, 23.98], [7.754, 7.924, 19.918], [8.735, 8.033, 23.982], [1.05, 4.532, 23.939], [6.295, 8.042, 23.912], [9.064, 2.778, 22.168], [6.228, 4.36, 16.284], [6.615, 9.763, 19.824], [3.944, 7.982, 18.605], [5.239, 7.911, 20.264], [10.47, 4.578, 20.289], [7.974, 9.806, 18.342], [6.337, 9.792, 21.958], [2.347, 6.282, 23.563], [3.693, 8.077, 16.534], [1.358, 6.284, 19.887], [9.407, 4.546, 18.432], [10.182, 1.03, 22.462], [9.241, 0.932, 18.653], [7.588, 9.783, 23.547], [10.459, 8.025, 20.307], [1.091, 9.783, 21.982], [2.478, 0.947, 20.104], [2.477, 4.495, 20.157], [2.346, 2.781, 23.562], [9.625, 0.911, 16.534], [10.179, 4.53, 22.465], [10.49, 6.303, 18.366], [7.588, 6.283, 23.549], [2.346, 9.782, 23.563], [9.064, 9.781, 22.166], [0.527, 2.658, 12.56], [5.205, 1.096, 20.318], [6.339, 2.781, 21.96], [1.349, 2.749, 19.924], [5.247, 2.714, 18.279], [1.196, 9.316, 15.475], [7.587, 2.78, 23.548], [3.495, 8.032, 23.979], [4.926, 4.535, 22.443], [3.842, 4.457, 18.629], [6.633, 6.26, 19.773], [1.092, 2.777, 21.98], [3.81, 2.784, 22.164], [9.236, 8.085, 18.444], [3.922, 1.036, 18.693], [10.455, 0.942, 20.365], [4.925, 8.036, 22.441], [4.927, 1.035, 22.442], [8.121, 2.652, 15.018], [1.051, 8.034, 23.94], [8.734, 4.53, 23.98], [2.859, 6.229, 18.448], [10.18, 8.033, 22.465], [7.719, 1.095, 20.064], [6.148, 1.084, 16.006], [2.51, 8.058, 20.097], [1.051, 1.034, 23.94], [8.737, 1.029, 23.981], [10.492, 9.76, 18.422], [9.065, 6.282, 22.17], [3.494, 4.534, 23.978], [9.23, 8.481, 16.431], [6.972, 2.697, 16.382], [7.884, 2.618, 17.989], [5.446, 6.358, 18.062], [2.783, 9.513, 16.284], [2.734, 4.574, 13.738], [6.698, 6.074, 16.461], [4.321, 2.323, 14.615], [10.383, 2.709, 18.598], [10.245, 0.906, 14.129], [1.456, 2.737, 15.355], [9.875, 2.445, 15.524], [3.548, 0.846, 16.58], [3.471, 4.49, 16.462], [7.765, 4.512, 19.774], [7.314, 6.05, 13.578], [2.732, 2.76, 18.395], [2.982, 3.537, 15.096], [7.993, 6.268, 17.864], [10.447, 0.243, 11.419], [8.035, 9.887, 11.393], [5.137, 9.791, 18.474], [2.618, 9.709, 18.178], [6.24, 6.979, 14.963], [9.91, 9.715, 15.378], [1.817, 3.733, 11.995], [6.143, 4.911, 13.171]]}, "structure_after_r2SCAN": {"cell_angstrom": [10.5, 10.5, 29.0], "elements": "Si Si Si O O Si O Si O O O O O Si O Si O Si O O O Si O O Si O O O O O Si Si Si O Si Si O Si O O O O Si O Si O O O O O Si Si O O O Si Si O O O Si O O Si O O O O O O O O Hf O O O Hf O O O O O O O O O O O Hf Hf O O O O Hf O Hf Hf Hf Hf Hf O O O O Hf O Hf O Hf Hf O O O O Hf O O Hf O Hf Hf Hf O O Hf Hf O Hf Hf O O O O Hf O O O O O O O O O Ti O O Ti O Ti O O O O Ti O O O Mo O Mo O O O O O O Ti Ti O", "tags": "10000010011110101010001000001111110011000001101000111111111011110110100012221221221222211111122111212121121212221121112221122111221221211122122111111111111111111111111111", "positions_angstrom": [[3.986, 7.756, 11.129], [4.351, 6.326, 8.601], [2.448, 8.462, 7.752], [2.838, 4.144, 5.912], [7.627, 9.33, 5.054], [5.653, 1.527, 7.501], [5.218, 0.691, 8.801], [7.677, 0.293, 5.748], [6.146, 0.677, 6.182], [1.191, 5.401, 12.115], [10.327, 7.057, 10.524], [4.21, 6.399, 10.252], [4.67, 7.998, 12.572], [7.079, 5.138, 5.854], [7.357, 7.382, 12.567], [1.261, 4.443, 6.162], [1.607, 3.329, 10.23], [0.442, 7.311, 6.102], [4.528, 8.962, 10.206], [1.574, 8.473, 6.368], [0.241, 3.421, 5.36], [9.214, 2.897, 5.677], [9.919, 3.438, 16.546], [8.537, 1.519, 5.018], [8.112, 7.9, 5.684], [5.745, 7.101, 8.442], [7.882, 7.853, 7.305], [10.353, 6.924, 7.553], [9.849, 4.634, 9.78], [3.067, 0.63, 10.333], [10.416, 7.869, 8.952], [9.227, 10.278, 10.423], [9.097, 5.758, 10.653], [1.754, 5.838, 9.635], [7.291, 6.694, 8.294], [4.309, 4.074, 6.59], [6.651, 9.612, 13.548], [7.914, 8.875, 12.837], [3.362, 9.729, 8.1], [4.557, 2.524, 6.903], [8.149, 4.062, 5.293], [8.451, 0.153, 7.166], [8.473, 1.536, 8.035], [9.483, 9.119, 9.274], [4.061, 10.283, 9.414], [7.405, 5.312, 7.446], [1.41, 8.439, 8.99], [3.285, 7.091, 7.666], [7.002, 2.208, 8.104], [9.685, 7.836, 5.25], [5.1, 9.419, 13.226], [1.414, 6.538, 11.051], [8.034, 6.539, 9.703], [2.372, 7.757, 11.435], [3.352, 2.548, 12.094], [0.559, 0.824, 12.747], [4.678, 0.517, 15.498], [8.902, 1.107, 9.541], [2.112, 0.331, 12.79], [4.376, 4.826, 8.025], [3.316, 0.956, 11.904], [8.705, 5.32, 12.096], [8.307, 5.081, 14.934], [0.914, 4.455, 9.349], [0.984, 4.418, 7.781], [4.675, 0.192, 12.321], [4.315, 9.645, 14.652], [9.368, 2.627, 7.275], [9.195, 8.785, 13.782], [7.318, 6.586, 5.12], [1.026, 5.926, 5.524], [5.529, 4.662, 5.665], [1.479, 9.091, 19.96], [3.998, 5.638, 22.211], [6.485, 0.392, 23.97], [3.998, 9.138, 22.213], [6.764, 2.146, 19.866], [6.527, 5.639, 22.013], [1.28, 5.634, 22.034], [5.39, 3.939, 20.268], [6.484, 3.89, 23.968], [3.686, 0.385, 24.031], [7.935, 7.292, 19.963], [8.925, 7.386, 24.034], [1.24, 3.885, 23.99], [6.485, 7.395, 23.963], [9.254, 2.132, 22.219], [6.346, 3.837, 16.335], [6.773, 9.131, 19.867], [4.097, 7.368, 18.632], [5.408, 7.287, 20.304], [10.644, 3.924, 20.329], [8.129, 9.176, 18.386], [6.527, 9.145, 22.009], [2.537, 5.636, 23.614], [3.811, 7.502, 16.54], [1.528, 5.661, 19.942], [9.564, 3.933, 18.482], [10.372, 0.383, 22.514], [9.4, 0.304, 18.707], [7.778, 9.137, 23.598], [10.632, 7.393, 20.345], [1.282, 9.137, 22.033], [2.653, 0.309, 20.166], [2.645, 3.869, 20.223], [2.536, 2.134, 23.614], [9.75, 0.301, 16.576], [10.369, 3.883, 22.516], [10.654, 5.68, 18.42], [7.778, 5.636, 23.601], [2.536, 9.136, 23.614], [9.254, 9.134, 22.217], [0.579, 2.47, 12.61], [5.386, 0.464, 20.356], [6.529, 2.135, 22.011], [1.5, 2.119, 19.968], [5.421, 2.103, 18.32], [1.33, 8.85, 15.446], [7.777, 2.133, 23.6], [3.685, 7.386, 24.03], [5.116, 3.888, 22.494], [3.998, 3.836, 18.709], [6.794, 5.648, 19.827], [1.282, 2.13, 22.032], [4.0, 2.137, 22.215], [9.409, 7.463, 18.481], [4.077, 0.408, 18.758], [10.628, 0.323, 20.404], [5.115, 7.39, 22.492], [5.117, 0.388, 22.494], [8.185, 2.07, 15.148], [1.241, 7.387, 23.991], [8.924, 3.883, 24.032], [3.022, 5.61, 18.512], [10.37, 7.386, 22.516], [7.894, 0.465, 20.116], [6.152, 0.588, 16.047], [2.686, 7.438, 20.147], [1.241, 0.387, 23.991], [8.927, 0.382, 24.032], [10.65, 9.142, 18.467], [9.255, 5.635, 22.222], [3.684, 3.887, 24.029], [9.425, 7.907, 16.436], [7.026, 2.15, 16.505], [8.035, 1.995, 18.045], [5.613, 5.79, 18.107], [2.895, 8.943, 16.328], [2.642, 4.268, 13.896], [6.854, 5.542, 16.505], [4.292, 1.876, 14.678], [10.553, 2.08, 18.6], [10.337, 0.583, 14.143], [1.524, 2.26, 15.494], [9.936, 1.903, 15.634], [3.608, 0.29, 16.666], [3.589, 3.959, 16.557], [7.925, 3.897, 19.804], [7.37, 5.751, 13.602], [2.902, 2.139, 18.473], [2.988, 3.128, 15.161], [8.155, 5.677, 17.882], [10.462, 0.148, 11.394], [8.102, 9.659, 11.402], [5.293, 9.169, 18.512], [2.765, 9.084, 18.226], [6.379, 6.583, 15.078], [10.029, 9.199, 15.426], [1.839, 3.597, 12.067], [6.194, 4.662, 13.093]]}, "run_times": ["melt and quench of 2 cells with the learned potential PET-MAD, 64 runs (170 atoms): 2,052 to 5,872 s each on 4 vCPUs (AMD EPYC, Intel Xeon).", "r²SCAN relaxation, 127 runs (170 atoms): 117 to 719 s each on 16 vCPUs (AMD EPYC, Intel Xeon).", "HSE06 single point, 4 runs (170 atoms): 478 to 1,026 s each on 16 vCPUs (AMD EPYC, Intel Xeon)."]}